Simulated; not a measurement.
{"formula": "PdGa", "space_group": "P2_13", "property": "the elastic constants, and the bulk, shear and Young's moduli, in a hybrid", "method": {"name": "small strains in a hybrid, starting from the crystal as relaxed in PBE0", "program": "dft", "run_in": "PBE0", "as_run": ["The DFT code strained the relaxed crystal in PBE0. Its stresses are corrected for a coarse k-mesh by runs of r²SCAN. r²SCAN has next to no gap there, so that correction is rough. With unscreened exchange a metal's shear constants may be further off."], "in_general": "The crystal is strained slightly along each independent direction, in the hybrid that relaxed it and its own magnetic order. Each cell's atoms are relaxed on a coarse k-mesh, and r²SCAN's change of stress on a fine one corrects for that, except in a magnetic or correlated insulator, or where a strain nearly closes r²SCAN's gap. The moduli are Hill's means at 0 K. The DFT code relaxes the crystal and each strained cell's atoms, and gives the stresses. Our own scripts combine them and fit the constants."}, "caution": "Some of these results are doubtful; see the notes after them.", "values": {"bulk_modulus_in_GPa": 144, "shear_modulus_in_GPa": 54, "Young's_modulus_in_GPa": 145}, "structure": {"cell": {"a": 4.91}, "sites": [["Pd", "4a", 0.3599, 0.3599, 0.3599], ["Ga", "4a", 0.6583, 0.6583, 0.6583]], "relaxed_in": "PBE0", "starting_structure": "a measured one from the Crystallography Open Database"}, "notes_on_the_results": {"notes": ["The DFT code strained the relaxed crystal in PBE0. Its stresses are corrected for a coarse k-mesh by runs of r²SCAN. r²SCAN has next to no gap there, so that correction is rough. With unscreened exchange a metal's shear constants may be further off.", "Elastic constants in GPa (atoms relaxed under strains of about 2%): C₁₁ = 223, C₁₂ = 105, C₄₄ = 51.6.", "A polycrystal, by Hill's mean: bulk modulus 144 GPa, shear modulus 54.5 GPa, Young's modulus 145 GPa, Poisson's ratio 0.33.", "With 128 k-points on the coarse mesh in place of 125, the bulk and shear moduli are 145 and 62.7 GPa, and single strains' stiffnesses move by up to 18%.", "Held at the hybrid's lattice and not its own, and with its atoms relaxed, r²SCAN gives a bulk modulus of 145 GPa and a shear modulus of 55.9 GPa."], "on_the_method": {"caveats": ["With 128 k-points on the coarse mesh in place of 125, the bulk and shear moduli are 145 and 62.7 GPa, and single strains' stiffnesses move by up to 18%."]}}, "run_times": {"this_calculation": ["r²SCAN relaxation in a fixed cell for the elastic constants, 3 runs (8 atoms, 14×14×14 k-mesh): from 63 s (3 steps) to 5.7 min (4 steps) on 16 vCPUs (Intel Xeon), summing to 12 min.", "PBE0 relaxation in a fixed cell for the elastic constants, 2 runs (8 atoms, 5×5×5 k-mesh, 4 steps): 4.2 to 4.4 min each on 16 vCPUs (Intel Xeon).", "r²SCAN single point for the elastic constants, 4 runs (8 atoms): from 10 s (128 k-points) to 12 s (5×5×5 k-mesh) on 4 vCPUs (AMD EPYC), summing to 44 s.", "r²SCAN single point for the elastic constants, 2 runs (8 atoms, 14×14×14 k-mesh): 42 to 72 s each on 16 vCPUs.", "PBE0 single point for the elastic constants, 2 runs (8 atoms, 128 k-points): 72 to 73 s each on 16 vCPUs.", "Together these used 6.8 vCPU-hours."]}}